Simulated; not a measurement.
{"formula": "In5Ga2Sn5", "space_group": "C2/m", "property": "relaxed structure and formation energy", "method": {"name": "r²SCAN", "program": "dft", "known_error": "On alloys and other crystals with few anions or none in our tests, it missed measured formation enthalpies by 0.05 eV per atom and volumes by 1.5% on average. Its competing phases and elements may have used any of our builds. Put on one zero, their energies agreed within 0.13 meV per atom in nine of ten, but about one magnetic run in fifty ended in another state."}, "notes": ["DFT took every step of the relaxation. No distortion of lower symmetry was looked for, except any that an order of spins or orbitals brings, so the crystal may be unstable against one.", "The values with spin–orbit coupling rest on a further run, with no atom moved. All the others leave it out.", "The hull is built from a list of measured and predicted phases of these elements, in the same method. Most of those were relaxed by a learned potential and then loosely by DFT, which in a few left the potential's cell as it was.", "The states at the Fermi level are averaged over about 0.1 eV.", "A label such as In1 counts that element's sites, in the structure's order.", "The formation energy is relative to tetragonal In, α-Ga and grey Sn.", "Our list of phases has no other structure of this formula, so none was compared.", "r²SCAN puts grey tin, the reference for Sn, about 0.1 eV per atom too far below white tin, the metal (against the real difference in Mehl et al., arXiv:2010.07168). So a metal's formation energy can be about 0.1 eV too high for each Sn atom, as our fit to measured intermetallics also finds, with a wide scatter. That changes its energy above the hull only where elemental Sn is a competing phase."], "caution": "Some of these results are doubtful; see the notes after them.", "values": {"formation_energy_eV_per_atom": 0.128, "energy_above_hull_meV_per_atom": 128, "cohesive_energy_eV_per_atom": 2.7, "band_gap_eV": 0.0, "states_at_fermi_level_per_eV_per_atom": 0.46, "unenhanced_sommerfeld_coefficient_mJ_per_K2_per_mol_of_atoms": 1.08, "density_g_per_cm3": 7.06, "volume_Å3_per_atom": 25.61, "magnetic_order": "none", "formation_energy_with_spin_orbit_eV_per_atom": 0.13, "band_gap_with_spin_orbit_eV": 0.0, "states_at_fermi_level_with_spin_orbit_per_eV_per_atom": 0.46, "dimensions_of_bonding": 3, "is_polar": false, "nearest_neighbours_Å": {"Ga–Sn": 2.93, "In–Ga": 3.06, "In–Sn": 3.13}, "neighbours": {"In1": "4 Ga at 3.06 Å, 2 In at 3.19 Å and 6 Sn (2 at 3.48 and 4 at 3.53 Å) [distorted cuboctahedron]", "In2": "2 Ga at 3.11 Å, 2 In at 3.19 and 3.26 Å and 6 Sn (2 at 3.29 and 4 at 3.30 Å)", "In3": "7 Sn at 3.13 to 3.40 Å and 3 In (1 at 3.26 and 2 at 3.40 Å)", "Ga": "4 Sn (2 at 2.93, 1 at 2.97 and 1 at 3.43 Å) and 4 In (2 at 3.06 and 2 at 3.11 Å)", "Sn1": "8 In (4 at 3.22 and 4 at 3.29 Å) and 2 Sn at 3.30 Å", "Sn2": "3 Ga (2 at 2.93 and 1 at 2.97 Å), 5 In (2 at 3.30, 2 at 3.40 and 1 at 3.48 Å) and 2 Sn at 3.30 Å", "Sn3": "7 In at 3.13 to 3.53 Å, 3 Sn at 3.30 Å and 1 Ga at 3.43 Å"}, "shortest_distances_of_other_pairs_Å": {"Ga–Ga": 3.6}, "lowest_mixture_of_other_formulas": [{"formula": "In", "share_of_atoms": 0.417}, {"formula": "Sn", "share_of_atoms": 0.417}, {"formula": "Ga", "share_of_atoms": 0.167}], "energy_above_that_mixture_meV_per_atom": 128, "lower_form_from_a_second_start": {"space_group": "C2/m", "cell": {"a": 20.483, "b": 3.971, "c": 8.141, "beta": 107.26}, "sites": [["In", "2a", 0, 0, 0], ["In", "4i", 0.0951, 0, 0.7521], ["In", "4i", 0.1826, 0, 0.4976], ["Ga", "4i", 0.3407, 0, -0.0102], ["Sn", "2d", 0, 0.5, 0.5], ["Sn", "4i", 0.2514, 0, 0.2001], ["Sn", "4i", 0.4128, 0, 0.746]]}}, "structure": {"cell": {"a": 15.052, "b": 4.086, "c": 10.778, "beta": 111.96}, "sites": [["In", "2a", 0, 0, 0], ["In", "4i", 0.0731, 0, 0.7579], ["In", "4i", 0.1733, 0, 0.5373], ["Ga", "4i", 0.3506, 0, 0.0082], ["Sn", "2d", 0, 0.5, 0.5], ["Sn", "4i", 0.2446, 0, 0.1918], ["Sn", "4i", 0.3918, 0, 0.7158]], "relaxed_in": "r²SCAN", "before_relaxation": {"source": "a calculated one from the Alexandria database", "space_group": "C2/m", "cell": {"a": 14.742, "b": 4.624, "c": 10.439, "beta": 117.75}, "sites": [["In", "2a", 0, 0, 0], ["In", "4i", 0.0886, 0, 0.7635], ["In", "4i", 0.165, 0, 0.4999], ["Ga", "4i", 0.3306, 0, 0], ["Sn", "2d", 0, 0.5, 0.5], ["Sn", "4i", 0.2455, 0, 0.2275], ["Sn", "4i", 0.4142, 0, 0.7521]]}}, "notes_on_the_results": {"notes": ["The crystal's relaxation moved far from the starting structure.", "Started from a learned potential's guess instead, DFT relaxes the crystal into another form, with space group C2/m and 26.35 Å³ per atom, which is 25 meV per atom lower, and which the energy above the hull doesn't count.", "Neighbours in that form: In1 has 4 Sn at 3.04 Å and 2 In at 3.19 Å. In2 has 2 Ga at 2.91 Å, 4 Sn (2 at 3.09 and 2 at 3.64 Å) and 2 In at 3.12 and 3.19 Å. In3 has 5 Sn (2 at 3.06 and 3 at 3.14 Å) and 3 In (1 at 3.12 and 2 at 3.39 Å). Ga has 4 Sn (1 at 2.80, 1 at 2.85 and 2 at 2.86 Å) and 2 In at 2.91 Å. Sn1 has 2 Sn at 3.05 Å and 4 In at 3.09 Å. Sn2 has 3 Ga (1 at 2.85 and 2 at 2.86 Å) and 5 In (3 at 3.14 and 2 at 3.64 Å). Sn3 has 1 Ga at 2.80 Å, 4 In (2 at 3.04 and 2 at 3.06 Å) and 1 Sn at 3.05 Å. The shortest Ga–Ga distance is 3.97 Å.", "The other values and the later notes are of the crystal, and not of that form.", "No moments survive from a start with parallel spins."]}, "run_times": {"relaxation_and_ground_state": ["The learned potential PET-MAD, first guess at the structure, which DFT may not use (12 atoms): 17 s on 4 vCPUs (AMD EPYC).", "r²SCAN single point, 4 runs (12 atoms): from 14 s (108 k-points, light settings) to 16 s (36 k-points, spin-polarised) on 4 vCPUs (AMD EPYC), summing to 59 s.", "r²SCAN single point, 4 runs (12 atoms): from 8 s (108 k-points, spin-polarised, light settings) to 11 s (288 k-points) on 16 vCPUs (AMD EPYC), summing to 39 s.", "r²SCAN relaxation, 7 runs (12 atoms): from 10 s (54 k-points, 7 steps) to 2.5 min (375 k-points, 27 steps) on 16 vCPUs (AMD EPYC), summing to 6.8 min.", "r²SCAN single point with band energies (12 atoms, 144 k-points, bands at 236 k-points): 24 s on 16 vCPUs (AMD EPYC).", "r²SCAN single point with density of states (12 atoms, 81 k-points, 648-point k-mesh for the density of states): 13 s on 16 vCPUs (AMD EPYC).", "r²SCAN+SOC single point with density of states (12 atoms, 81 k-points, 648-point k-mesh for the density of states): 77 s on 16 vCPUs (AMD EPYC).", "Together these used 2.6 vCPU-hours."]}}